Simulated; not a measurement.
{"material": "amorphous Sb₅₈Se₄₂", "nominal_atomic_percent": {"Sb": 58.0, "Se": 42.0}, "how_its_cells_were_made": "A learned potential (a NEP) cooled 6 melts of about 100 atoms (starting temperature 1200 K) at 0.7 to 2.1 K/ps, under 0.3 GPa, and another, PET-MAD, annealed them. VASP, in r²SCAN+rVV10 without spin, then relaxed each glass's atoms and volume at 0 K. The melts were cooled under a load, which was chosen to bring six trial glasses near their measured densities. So fast a quench leaves more disorder than a real glass has, and the composition may really crystallise or unmix.", "cells": 6, "density": {"method": "The volume that VASP's r²SCAN+rVV10 gave after the learned potential's quench.", "known_error": "It was about 4% under the measured density in 32 chalcogenide glasses and films.", "g_per_cm3": 5.62}, "thermal_conductivity": {"method": "Calculated by the harmonic theory of Allen and Feldman, in r²SCAN+rVV10 without spin, by our plane-wave PAW DFT code. That relaxed each cell's atoms again at its volume, to 0.003 eV/Å, and found its force constants by perturbation theory, at 300 eV and Γ. They were interpolated to 4×4×4 wavevectors, with the long-ranged forces of the Born charges. Those forces are left out in cells 3, 4 and 6, where the filled and empty levels at that k-point, which may be a defect's, lie within 0.5 eV, and the levels there are smeared by 0.05 eV. A mode's diffusivity sums its couplings to the others by the heat flux, and we gave that sum's delta function a Gaussian's standard deviation of 0.32 to 0.33 meV, which is four spacings of the lower half of the modes. The modes have Bose–Einstein statistics, and the structure is frozen at every temperature. Anharmonicity, the long free paths of sound waves, any electrons' heat and a film's interfaces are left out.", "known_error": "It usually reads low, and it failed its check on changes. For about 35 chalcogenide glasses and films at room temperature, it gave a median of about 0.75 of the measured value, and 0.6 to 1.15 for eight in ten. Most bulk selenides read about 0.7, as did Ge₂Sb₂Te₅, the best-measured film, while one laboratory's films and two Te-rich glasses mostly read high. It followed the changes among bulk Ge–Ga–Se glasses, but among like tellurides it did worse than assuming none. Other temperatures are unchecked, and many such glasses soften or crystallise below 600 K.", "numerical_tests": "In tests on about ten chalcogenide cells, another k-point moved the value at 300 K by up to 4%, and the recommended 500 eV by about 1% at most. Leaving out the Born charges' forces lowered it by 2 to 6%. VASP's force constants, with our own sum, gave 7% more in one cell. Twice the atoms moved GeSe₂'s by −1 ± 3%.", "cautions": ["Some of these results are doubtful; see the notes after them."], "at_300_k_w_per_m_k": 0.174, "its_standard_error_over_the_cells": 0.007, "by_cell_at_300_k_w_per_m_k": {"1": 0.2, "2": 0.183, "3": 0.181, "4": 0.162, "5": 0.153, "6": 0.165}, "thermal_diffusivity_at_300_k_mm2_per_s": 0.132, "by_temperature_w_per_m_k": {"100 K": 0.159, "150 K": 0.168, "200 K": 0.171, "250 K": 0.173, "300 K": 0.174, "400 K": 0.175, "500 K": 0.175, "600 K": 0.176}, "notes_on_the_results": {"cautions": ["In cells 2 and 4, some interpolated modes away from Γ are imaginary, and are left out."]}}, "minimum_thermal_conductivity": {"method": "Cahill and Pohl's formula, for comparison, with the speeds of sound from Voigt's averages of VASP's r²SCAN+rVV10 elastic constants. For those a learned potential proposed how the ions follow a strain.", "known_error": "It reads high. For about 35 chalcogenides, the value at 300 K was a median 1.3 times the measured one, and 1.1 to 2.1 for eight in ten. Such cells' Young's moduli average about 14% under the measured ones, so the speeds are probably a little low.", "longitudinal_and_transverse_speeds_km_per_s": [2.41, 1.33], "at_300_k_w_per_m_k": 0.28, "at_high_temperature_w_per_m_k": 0.29}, "thermodynamics": {"method": "Our harmonic sums over the same r²SCAN+rVV10 modes of our DFT code, at constant volume.", "known_error": "They weren't checked against measurements. They leave out anharmonicity, expansion, the glass transition and the configurational entropy.", "heat_capacity_j_per_g_k": {"100 K": 0.191, "150 K": 0.215, "200 K": 0.225, "250 K": 0.23, "300 K": 0.233, "400 K": 0.236, "500 K": 0.238, "600 K": 0.239}, "vibrational_entropy_at_300_k_j_per_k_and_mole_of_atoms": 46.3, "zero_point_energy_mev_per_atom": 20.3}, "vibrations": {"method": "Our sums over the same harmonic r²SCAN+rVV10 modes and Allen–Feldman diffusivities of our DFT code, with the cells pooled. A participation ratio is 1 where all atoms share a mode's energy equally.", "known_error": "They weren't checked against measurements. In four cells of various glasses, VASP's wavenumbers agreed within about 5 cm⁻¹ (root mean square). So small a cell describes the lowest band poorly, and overstates a localised mode's participation ratio.", "columns": ["per cent of the modes", "their mean diffusivity in mm²/s", "per cent of the conductivity at 300 K", "their mean participation ratio at Γ", "per cent of the infrared intensity at Γ, by the Born charges of cells 1, 2 and 5"], "by_wavenumber_per_cm": {"0 to 20": [2.7, 0.571, 11.9, 0.4, 1.2], "20 to 40": [10.3, 0.297, 23.8, 0.51, 4.0], "40 to 60": [14.1, 0.207, 22.6, 0.51, 5.3], "60 to 80": [13.3, 0.157, 16.0, 0.47, 8.6], "80 to 100": [10.8, 0.115, 9.5, 0.38, 10.5], "100 to 120": [6.3, 0.065, 3.1, 0.23, 9.8], "120 to 140": [5.9, 0.044, 2.0, 0.15, 12.7], "140 to 160": [10.3, 0.044, 3.4, 0.19, 13.2], "160 to 180": [10.1, 0.05, 3.7, 0.21, 15.8], "180 to 200": [8.2, 0.047, 2.8, 0.18, 10.5], "200 to 220": [7.0, 0.026, 1.3, 0.13, 7.2], "220 to 240": [1.0, 0.008, 0.1, 0.06, 1.2], "240 to 260": [0.1, 0.002, 0.0, 0.02, 0.0]}}, "dielectric_response": {"method": "Perturbation theory in r²SCAN+rVV10 by our DFT code, on one shifted k-point, with the ions' part from the harmonic modes at Γ. One soft mode can dominate that part in a cell, so these are medians over cells 1, 2 and 5.", "known_error": "These weren't checked against measurements, and defect levels in a quenched cell's gap can inflate them. In 99 chalcogenide cells the electronic constant was a median 6% above that of a method in VASP, and the static one 9%. In cells 1, 2 and 5, the program warned that the k-points may be too few for this response.", "electronic_dielectric_constant": 17.8, "static_dielectric_constant": 46.7, "mean_born_charges_e": {"Sb": 1.88, "Se": -2.6}}, "notes_on_the_results": {"remarks": ["1 of the 6 melts showed Bragg peaks at first, and ended amorphous only when cooled again, faster."]}, "run_times": ["r²SCAN+rVV10 relaxation, perturbation theory with a field and Allen–Feldman sums in our DFT code, 3 runs (100 atoms): 1,103 to 1,432 s each on 16 vCPUs (AMD EPYC).", "r²SCAN+rVV10 relaxation, perturbation theory and Allen–Feldman sums in our DFT code, 3 runs (100 atoms): 984 to 1,289 s each on 16 vCPUs (AMD EPYC)."]}